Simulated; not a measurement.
{"formula": "MgScRhO4", "space_group": "Imma", "property": "large polarons", "method": {"name": "r²SCAN, by Fröhlich's model and Feynman's solution of it, from the band masses, the Born charges and the vibrations at Γ", "program": "dft", "known_error": "In our tests on six simple semiconductors and halides, the electrons' coupling lay within 20% of the value that follows from measurements in five (listed by Devreese, arXiv:cond-mat/0004497) and was half of it in CuCl (whose measured phonon we took from memory), and holes, edges of d or f bands and compounds of Pb, Bi or Po weren't tested."}, "notes": ["Masses are in electron masses, at the polar phonons' energy from each band edge, and α is the Fröhlich coupling. The model leaves out short-range forces, which can trap a carrier whatever its α.", "Here k is in the reciprocal vectors of the cell that is given.", "The remaining notes are on the crystal's structure and ground state.", "In our tests on compounds of Rh, Ir, Pd, Pt or Au with oxygen or a halogen, the gap in r²SCAN was typically 30 to 50% narrower than HSE06's, which may itself be too wide."], "caution": "Some of these results are doubtful; see the notes after them.", "structure": {"cell": {"a": 6.171, "b": 6.168, "c": 8.376}, "sites": [["Mg", "4e", 0, 0.25, 0.6334], ["Sc", "4c", 0.25, 0.25, 0.25], ["Rh", "4a", 0, 0, 0], ["O", "8h", 0, 0.0215, 0.2471], ["O", "8i", 0.2249, 0.25, 0.9969]], "relaxed_in": "r²SCAN", "starting_structure": "a calculated one from the Alexandria database"}, "values": {"electron_frohlich_coupling": 1.53, "electron_polaron_binding_meV": 104, "electron_polaron_mass_m_e": 0.91, "hole_frohlich_coupling": 2.51, "hole_polaron_binding_meV": 175, "hole_polaron_mass_m_e": 3.0, "mean_longitudinal_polar_phonon_meV": 67}, "ground_state": {"method": "r²SCAN", "program": "dft", "energy_above_hull_meV_per_atom": 9, "magnetic_order": "none"}, "notes_on_the_results": {"notes": ["ε∞ is 4.78 and ε₀ is 12.1, and 1/ε∞ − 1/ε₀, as a mean over directions, is 0.127. The longitudinal polar modes that screen most lie between 32 and 85 meV.", "Electrons, at the zone-boundary point k = (0, 0, 1): the conductivity mass is 0.68, and α uses ⟨√m⟩² = 0.68. Summed over the polar modes, α is 1.53, and with a mean phonon of 67 meV the length √(ħ/2mω) is 9.1 Å. The polaron is bound by 104 meV, and its mass is 0.91.", "Holes, at the zone-boundary point k = (0, 0, 1): the conductivity mass is 1.8, and α uses ⟨√m⟩² = 1.8. Summed over the polar modes, α is 2.51, and with a mean phonon of 67 meV the length √(ħ/2mω) is 5.6 Å. The polaron is bound by 175 meV, and its mass is 3.0. So heavy a carrier, with so short a length, may really be a small polaron, which this model doesn't describe.", "With so narrow a calculated gap, ε∞ and a light band's mass can be far off, and the polarons' values with them."]}, "run_times": {"this_property": ["r²SCAN DFPT Γ-point phonons, permittivity and Born charges with their ground state (14 atoms, 5×5×5 k-mesh, further k-points of its own for the field's response): 36 s on 16 vCPUs (AMD EPYC).", "r²SCAN single point with band energies, 3 runs (14 atoms, 4×4×4 k-mesh): from 10 s (bands at 15 k-points) to 15 s (bands at 56 k-points) on 4 vCPUs (AMD EPYC), summing to 39 s.", "Together these used 12 vCPU-minutes."]}}